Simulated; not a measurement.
{"material": "amorphous Ta₀.₈La₀.₂O₂.₃ on GaN", "family": "amorphous insulators on GaN and silicon carbide", "design": {"channel": "GaN", "host": "Ta", "guest": "La", "share": 0.2, "nitrogen": 0}, "what": "one periodic stack of amorphous Ta₀.₈La₀.₂O₂.₃ and GaN(0001), with two interfaces", "formula": "Ga120La6Ta24H18N120O78", "method": "Quenched from the melt with the learned potential PET-MAD, and partly relaxed in r²SCAN with the channel's inner planes held. The barriers use this stack's line-up, HSE06 edges for the channel, and dielectric-dependent PBE0 edges for the vibrating glass. The channel is two mirrored halves, whose backs are capped with hydrogen and face each other across a gap.", "check_against_measurements": {"summary": "Barriers for holes were compared with 18 photoemission values from three groups, mostly of simple oxides on GaN. A change of insulator within one group's values was 0.63 eV off, against 1.03 eV for predicting no change, but among the metal oxides alone it was hardly better than predicting no change. Barriers for electrons failed the same check (1.6 eV off, no better than no change), and oxynitrides, the interface's own dipole and the other properties are unchecked.", "properties": {"barrier for holes": {"bar": "missed, with an error in a change of 0.63 eV, where 0.5 was allowed and predicting no change gives 1.03", "least_change_taken_as_resolved": "0.65 eV"}}, "failed": {"barrier for electrons": "an error in a change of 1.63 eV, against a bar of 0.50 and 1.60 for predicting no change"}}, "known_limit": "Against 12 measured cases on GaN and SiC, ten of this method's conduction edges were within about 0.8 eV, as often high as low. MgO's was about 3 eV too low, and that of an oxide of Al and Ti 1.5 eV too high. So a change in the barrier for electrons between insulators was no better than predicting none.", "caveats": ["By our own rule, a cell is partly crystallised if its cations' strongest Bragg peak is over half a perfect crystal's. Glassy ones have 0.15 to 0.4 of it, and some lie between.", "The hybrid's gaps of these glasses can miss those of real films by about 2 eV either way. Silica's is 9.9 eV against a measured 8.9 (Afanas'ev and Stesmans, 2000), and MgO's barriers on GaN are 2.3 eV for holes and 0.1 for electrons, against a measured 1.2 and 2.8 (Supardan and colleagues, 2019)."], "against_photoemission": "This very pair wasn't compared. In the check's Ta₂O₅ on GaN, the insulator's conduction edge over the channel's valence edge is 0.78 eV above one group's measured value, and the barrier for holes is 0.44 eV above one group's measured value. This design may miss by another amount.", "quench_ps": 13.8, "partly_crystallised": false, "strongest_bragg_peak_of_the_cations": 0.294, "barriers_ev": {"electrons": 1.444, "holes": 1.091}, "r2scan_gap_at_one_k_point_ev": 2.302, "largest_force_left_ev_angstrom": 0.055, "structure_from_learned_potential": {"lattice_angstrom": [[9.567, 5.524, 0.0], [-9.567, 5.524, 0.0], [0.0, 0.0, 45.352]], "sites_fractional": [["Ga", 0.0002, 0.5041, 0.6183], ["Ga", 0.168, 0.8337, 0.6176], ["Ga", 0.0057, 0.0018, 0.6225], ["Ga", 0.1638, 0.339, 0.621], ["Ga", 0.3318, 0.6664, 0.6148], ["Ga", 0.3359, 0.1711, 0.6194], ["Ga", 0.4943, 0.4986, 0.6129], ["Ga", 0.663, 0.83, 0.6178], ["Ga", 0.497, 0.9988, 0.6164], ["Ga", 0.6636, 0.3316, 0.6165], ["Ga", 0.8273, 0.6651, 0.6198], ["Ga", 0.8304, 0.1675, 0.6213], ["N", 0.1658, 0.6688, 0.603], ["N", 0.3326, 0.0036, 0.6039], ["N", 0.167, 0.172, 0.6068], ["N", 0.326, 0.4974, 0.6027], ["N", 0.5, 0.8334, 0.6028], ["N", 0.4979, 0.3325, 0.6029], ["N", 0.6654, 0.6668, 0.6031], ["N", 0.8355, 0.0006, 0.6079], ["N", 0.6666, 0.1647, 0.6044], ["N", 0.8315, 0.5013, 0.6053], ["N", 0.9968, 0.8319, 0.6062], ["N", 0.9949, 0.3325, 0.6057], ["Ga", 0.1662, 0.6671, 0.5606], ["Ga", 0.3332, 0.0008, 0.5611], ["Ga", 0.1667, 0.1677, 0.5627], ["Ga", 0.331, 0.4988, 0.5602], ["Ga", 0.5004, 0.8334, 0.5604], ["Ga", 0.4992, 0.3318, 0.5604], ["Ga", 0.6677, 0.6675, 0.5606], ["Ga", 0.8346, 0.0008, 0.5628], ["Ga", 0.6675, 0.1662, 0.5613], ["Ga", 0.8335, 0.5008, 0.5617], ["Ga", 0.9992, 0.8334, 0.5623], ["Ga", 0.9994, 0.3329, 0.5622], ["N", 0.0, 0.5, 0.5473], ["N", 0.1667, 0.8333, 0.5473], ["N", 0.0, 0.0, 0.5473], ["N", 0.1667, 0.3333, 0.5473], ["N", 0.3333, 0.6667, 0.5473], ["N", 0.3333, 0.1667, 0.5473], ["N", 0.5, 0.5, 0.5473], ["N", 0.6667, 0.8333, 0.5473], ["N", 0.5, 0.0, 0.5473], ["N", 0.6667, 0.3333, 0.5473], ["N", 0.8333, 0.6667, 0.5473], ["N", 0.8333, 0.1667, 0.5473], ["Ga", 0.0, 0.5, 0.5041], ["Ga", 0.1667, 0.8333, 0.5041], ["Ga", 0.0, 0.0, 0.5041], ["Ga", 0.1667, 0.3333, 0.5041], ["Ga", 0.3333, 0.6667, 0.5041], ["Ga", 0.3333, 0.1667, 0.5041], ["Ga", 0.5, 0.5, 0.5041], ["Ga", 0.6667, 0.8333, 0.5041], ["Ga", 0.5, 0.0, 0.5041], ["Ga", 0.6667, 0.3333, 0.5041], ["Ga", 0.8333, 0.6667, 0.5041], ["Ga", 0.8333, 0.1667, 0.5041], ["N", 0.1667, 0.6667, 0.49], ["N", 0.3333, 1.0, 0.49], ["N", 0.1667, 0.1667, 0.49], ["N", 0.3333, 0.5, 0.49], ["N", 0.5, 0.8333, 0.49], ["N", 0.5, 0.3333, 0.49], ["N", 0.6667, 0.6667, 0.49], ["N", 0.8333, 1.0, 0.49], ["N", 0.6667, 0.1667, 0.49], ["N", 0.8333, 0.5, 0.49], ["N", 0.0, 0.8333, 0.49], ["N", 1.0, 0.3333, 0.49], ["Ga", 0.1667, 0.6667, 0.4469], ["Ga", 0.3333, 1.0, 0.4469], ["Ga", 0.1667, 0.1667, 0.4469], ["Ga", 0.3333, 0.5, 0.4469], ["Ga", 0.5, 0.8333, 0.4469], ["Ga", 0.5, 0.3333, 0.4469], ["Ga", 0.6667, 0.6667, 0.4469], ["Ga", 0.8333, 1.0, 0.4469], ["Ga", 0.6667, 0.1667, 0.4469], ["Ga", 0.8333, 0.5, 0.4469], ["Ga", 0.0, 0.8333, 0.4469], ["Ga", 1.0, 0.3333, 0.4469], ["N", 0.0, 0.5, 0.4328], ["N", 0.1667, 0.8333, 0.4328], ["N", 0.0, 0.0, 0.4328], ["N", 0.1667, 0.3333, 0.4328], ["N", 0.3333, 0.6667, 0.4328], ["N", 0.3333, 0.1667, 0.4328], ["N", 0.5, 0.5, 0.4328], ["N", 0.6667, 0.8333, 0.4328], ["N", 0.5, 0.0, 0.4328], ["N", 0.6667, 0.3333, 0.4328], ["N", 0.8333, 0.6667, 0.4328], ["N", 0.8333, 0.1667, 0.4328], ["Ga", 0.0, 0.5, 0.3896], ["Ga", 0.1667, 0.8333, 0.3896], ["Ga", 0.0, 0.0, 0.3896], ["Ga", 0.1667, 0.3333, 0.3896], ["Ga", 0.3333, 0.6667, 0.3896], ["Ga", 0.3333, 0.1667, 0.3896], ["Ga", 0.5, 0.5, 0.3896], ["Ga", 0.6667, 0.8333, 0.3896], ["Ga", 0.5, 0.0, 0.3896], ["Ga", 0.6667, 0.3333, 0.3896], ["Ga", 0.8333, 0.6667, 0.3896], ["Ga", 0.8333, 0.1667, 0.3896], ["N", 0.1667, 0.6667, 0.3755], ["N", 0.3333, 1.0, 0.3755], ["N", 0.1667, 0.1667, 0.3755], ["N", 0.3333, 0.5, 0.3755], ["N", 0.5, 0.8333, 0.3755], ["N", 0.5, 0.3333, 0.3755], ["N", 0.6667, 0.6667, 0.3755], ["N", 0.8333, 1.0, 0.3755], ["N", 0.6667, 0.1667, 0.3755], ["N", 0.8333, 0.5, 0.3755], ["N", 0.0, 0.8333, 0.3755], ["N", 1.0, 0.3333, 0.3755], ["H", 0.3333, 1.0, 0.353], ["H", 0.1667, 0.1667, 0.353], ["H", 0.3333, 0.5, 0.353], ["H", 0.5, 0.8333, 0.353], ["H", 0.6667, 0.6667, 0.353], ["H", 0.6667, 0.1667, 0.353], ["H", 0.8333, 0.5, 0.353], ["H", 0.0, 0.8333, 0.353], ["H", 1.0, 0.3333, 0.353], ["Ga", 0.9961, 0.4981, 0.999], ["Ga", 0.1688, 0.8384, 0.9973], ["Ga", 0.0021, 0.003, 0.9993], ["Ga", 0.1645, 0.335, 0.002], ["Ga", 0.3305, 0.6655, 0.0016], ["Ga", 0.3308, 0.1699, 1.0], ["Ga", 0.4946, 0.4949, 0.0043], ["Ga", 0.6645, 0.8303, 0.9995], ["Ga", 0.4992, 0.9995, 1.0], ["Ga", 0.663, 0.3339, 0.9996], ["Ga", 0.8349, 0.6675, 0.0002], ["Ga", 0.8344, 0.1685, 0.999], ["N", 0.1635, 0.6688, 0.0126], ["N", 0.3338, 0.0036, 0.0134], ["N", 0.1651, 0.1675, 0.0149], ["N", 0.3295, 0.5, 0.0162], ["N", 0.5003, 0.8334, 0.0141], ["N", 0.4974, 0.3302, 0.0156], ["N", 0.665, 0.6653, 0.0143], ["N", 0.8311, 0.998, 0.0124], ["N", 0.6661, 0.1673, 0.0129], ["N", 0.8302, 0.4983, 0.0138], ["N", 0.004, 0.8376, 0.0137], ["N", 0.9974, 0.3338, 0.0149], ["Ga", 0.1655, 0.6672, 0.0565], ["Ga", 0.333, 0.0003, 0.0566], ["Ga", 0.1666, 0.1665, 0.0575], ["Ga", 0.3323, 0.4998, 0.0584], ["Ga", 0.5006, 0.8336, 0.0572], ["Ga", 0.4997, 0.332, 0.058], ["Ga", 0.6674, 0.6672, 0.0574], ["Ga", 0.8334, 0.9999, 0.0565], ["Ga", 0.6668, 0.167, 0.0566], ["Ga", 0.8329, 0.4996, 0.0568], ["Ga", 0.0015, 0.8345, 0.0566], ["Ga", 0.9994, 0.3335, 0.0574], ["N", 0.0, 0.5, 0.0714], ["N", 0.1667, 0.8333, 0.0714], ["N", 0.0, 0.0, 0.0714], ["N", 0.1667, 0.3333, 0.0714], ["N", 0.3333, 0.6667, 0.0714], ["N", 0.3333, 0.1667, 0.0714], ["N", 0.5, 0.5, 0.0714], ["N", 0.6667, 0.8333, 0.0714], ["N", 0.5, 0.0, 0.0714], ["N", 0.6667, 0.3333, 0.0714], ["N", 0.8333, 0.6667, 0.0714], ["N", 0.8333, 0.1667, 0.0714], ["Ga", 0.0, 0.5, 0.1145], ["Ga", 0.1667, 0.8333, 0.1145], ["Ga", 0.0, 0.0, 0.1145], ["Ga", 0.1667, 0.3333, 0.1145], ["Ga", 0.3333, 0.6667, 0.1145], ["Ga", 0.3333, 0.1667, 0.1145], ["Ga", 0.5, 0.5, 0.1145], ["Ga", 0.6667, 0.8333, 0.1145], ["Ga", 0.5, 0.0, 0.1145], ["Ga", 0.6667, 0.3333, 0.1145], ["Ga", 0.8333, 0.6667, 0.1145], ["Ga", 0.8333, 0.1667, 0.1145], ["N", 0.1667, 0.6667, 0.1287], ["N", 0.3333, 1.0, 0.1287], ["N", 0.1667, 0.1667, 0.1287], ["N", 0.3333, 0.5, 0.1287], ["N", 0.5, 0.8333, 0.1287], ["N", 0.5, 0.3333, 0.1287], ["N", 0.6667, 0.6667, 0.1287], ["N", 0.8333, 1.0, 0.1287], ["N", 0.6667, 0.1667, 0.1287], ["N", 0.8333, 0.5, 0.1287], ["N", 0.0, 0.8333, 0.1287], ["N", 1.0, 0.3333, 0.1287], ["Ga", 0.1667, 0.6667, 0.1718], ["Ga", 0.3333, 1.0, 0.1718], ["Ga", 0.1667, 0.1667, 0.1718], ["Ga", 0.3333, 0.5, 0.1718], ["Ga", 0.5, 0.8333, 0.1718], ["Ga", 0.5, 0.3333, 0.1718], ["Ga", 0.6667, 0.6667, 0.1718], ["Ga", 0.8333, 1.0, 0.1718], ["Ga", 0.6667, 0.1667, 0.1718], ["Ga", 0.8333, 0.5, 0.1718], ["Ga", 0.0, 0.8333, 0.1718], ["Ga", 1.0, 0.3333, 0.1718], ["N", 0.0, 0.5, 0.1859], ["N", 0.1667, 0.8333, 0.1859], ["N", 0.0, 0.0, 0.1859], ["N", 0.1667, 0.3333, 0.1859], ["N", 0.3333, 0.6667, 0.1859], ["N", 0.3333, 0.1667, 0.1859], ["N", 0.5, 0.5, 0.1859], ["N", 0.6667, 0.8333, 0.1859], ["N", 0.5, 0.0, 0.1859], ["N", 0.6667, 0.3333, 0.1859], ["N", 0.8333, 0.6667, 0.1859], ["N", 0.8333, 0.1667, 0.1859], ["Ga", 0.0, 0.5, 0.2291], ["Ga", 0.1667, 0.8333, 0.2291], ["Ga", 0.0, 0.0, 0.2291], ["Ga", 0.1667, 0.3333, 0.2291], ["Ga", 0.3333, 0.6667, 0.2291], ["Ga", 0.3333, 0.1667, 0.2291], ["Ga", 0.5, 0.5, 0.2291], ["Ga", 0.6667, 0.8333, 0.2291], ["Ga", 0.5, 0.0, 0.2291], ["Ga", 0.6667, 0.3333, 0.2291], ["Ga", 0.8333, 0.6667, 0.2291], ["Ga", 0.8333, 0.1667, 0.2291], ["N", 0.1667, 0.6667, 0.2432], ["N", 0.3333, 1.0, 0.2432], ["N", 0.1667, 0.1667, 0.2432], ["N", 0.3333, 0.5, 0.2432], ["N", 0.5, 0.8333, 0.2432], ["N", 0.5, 0.3333, 0.2432], ["N", 0.6667, 0.6667, 0.2432], ["N", 0.8333, 1.0, 0.2432], ["N", 0.6667, 0.1667, 0.2432], ["N", 0.8333, 0.5, 0.2432], ["N", 0.0, 0.8333, 0.2432], ["N", 1.0, 0.3333, 0.2432], ["H", 0.3333, 1.0, 0.2657], ["H", 0.1667, 0.1667, 0.2657], ["H", 0.3333, 0.5, 0.2657], ["H", 0.5, 0.8333, 0.2657], ["H", 0.6667, 0.6667, 0.2657], ["H", 0.6667, 0.1667, 0.2657], ["H", 0.8333, 0.5, 0.2657], ["H", 0.0, 0.8333, 0.2657], ["H", 1.0, 0.3333, 0.2657], ["O", 0.3507, 0.6514, 0.9615], ["O", 0.4905, 0.9649, 0.6565], ["O", 0.0727, 0.5137, 0.9023], ["O", 0.8772, 0.6371, 0.8944], ["O", 0.205, 0.8748, 0.9568], ["O", 0.5917, 0.3664, 0.8932], ["O", 0.0253, 0.0313, 0.9581], ["Ta", 0.4011, 0.6326, 0.74], ["La", 0.5173, 0.5119, 0.8085], ["O", 0.5375, 0.6853, 0.7067], ["Ta", 0.1718, 0.9747, 0.8676], ["O", 0.4806, 0.816, 0.7577], ["Ta", 0.2203, 0.6282, 0.811], ["O", 0.4858, 0.926, 0.9009], ["O", 0.7287, 0.5864, 0.8407], ["O", 0.7155, 0.0703, 0.8219], ["O", 0.21, 0.9726, 0.7899], ["O", 0.2504, 0.4773, 0.718], ["O", 0.3679, 0.0863, 0.7095], ["O", 0.6525, 0.2214, 0.7098], ["O", 0.9592, 0.9704, 0.8484], ["Ta", 0.4844, 0.8242, 0.6797], ["O", 0.8706, 0.0394, 0.7146], ["Ta", 0.9202, 0.0816, 0.7547], ["O", 0.1481, 0.3241, 0.9616], ["O", 0.75, 0.0197, 0.8777], ["O", 0.1206, 0.8779, 0.7161], ["O", 0.6332, 0.7682, 0.7994], ["Ta", 0.1893, 0.9824, 0.6825], ["O", 0.1221, 0.0406, 0.9019], ["Ta", 0.5783, 0.8928, 0.7967], ["O", 0.2289, 0.5899, 0.7651], ["O", 0.0342, 0.4925, 0.7143], ["O", 0.0536, 0.007, 0.6622], ["O", 0.1564, 0.3824, 0.6609], ["O", 0.4038, 0.2763, 0.7959], ["O", 0.4823, 0.9763, 0.9595], ["Ta", 0.4902, 0.6379, 0.9419], ["O", 0.857, 0.6934, 0.9614], ["Ta", 0.607, 0.5966, 0.6793], ["Ta", 0.1573, 0.1967, 0.935], ["O", 0.7748, 0.6514, 0.6601], ["O", 0.5302, 0.825, 0.8441], ["O", 0.4263, 0.13, 0.9175], ["O", 0.4588, 0.4718, 0.9638], ["O", 0.9781, 0.4731, 0.9592], ["O", 0.7322, 0.0235, 0.7692], ["O", 0.2017, 0.0974, 0.8331], ["O", 0.8704, 0.2489, 0.7372], ["O", 0.6313, 0.3058, 0.6559], ["O", 0.3244, 0.7388, 0.7067], ["Ta", 0.3945, 0.1237, 0.8127], ["O", 0.1916, 0.6349, 0.8526], ["O", 0.6049, 0.9638, 0.707], ["O", 0.9818, 0.3959, 0.7839], ["Ta", 0.8816, 0.0887, 0.8431], ["O", 0.4828, 0.0643, 0.7828], ["La", 0.6117, 0.1712, 0.8766], ["Ta", 0.7695, 0.1356, 0.7023], ["O", 0.7625, 0.4806, 0.7902], ["O", 0.0943, 0.2521, 0.752], ["O", 0.0506, 0.2543, 0.9106], ["O", 0.6166, 0.3337, 0.9599], ["O", 0.8195, 0.1708, 0.663], ["O", 0.904, 0.7824, 0.8031], ["O", 0.9969, 0.9683, 0.7619], ["Ta", 0.5213, 0.251, 0.6891], ["O", 0.6192, 0.7867, 0.658], ["O", 0.4353, 0.6644, 0.9036], ["O", 0.0623, 0.8017, 0.8493], ["O", 0.3208, 0.2023, 0.9591], ["O", 0.0035, 0.2671, 0.8518], ["Ta", 0.8921, 0.6101, 0.8153], ["O", 0.3677, 0.8051, 0.8049], ["O", 0.7995, 0.294, 0.9074], ["O", 0.1907, 0.8324, 0.8974], ["La", 0.7319, 0.2534, 0.7847], ["O", 0.351, 0.1662, 0.6607], ["Ta", 0.5804, 0.8388, 0.8816], ["O", 0.0707, 0.661, 0.7984], ["Ta", 0.3565, 0.9461, 0.9298], ["O", 0.9593, 0.0941, 0.8021], ["O", 0.6004, 0.551, 0.9224], ["La", 0.8919, 0.8245, 0.9261], ["O", 0.7003, 0.756, 0.8872], ["Ta", 0.9425, 0.33, 0.9322], ["Ta", 0.6522, 0.5564, 0.8792], ["O", 0.5815, 0.233, 0.8285], ["O", 0.2866, 0.5039, 0.8197], ["Ta", 0.1666, 0.5328, 0.6817], ["O", 0.9233, 0.5189, 0.8481], ["O", 0.3311, 0.6653, 0.656], ["O", 0.4675, 0.5415, 0.7608], ["O", 0.6475, 0.7959, 0.9569], ["La", 0.2941, 0.899, 0.7486], ["Ta", 0.0409, 0.969, 0.8042], ["Ta", 0.4937, 0.3406, 0.9331], ["O", 0.1953, 0.8543, 0.6579], ["La", 0.2256, 0.4426, 0.8732], ["O", 0.5651, 0.4325, 0.7025], ["Ta", 0.0423, 0.6387, 0.8802], ["Ta", 0.0711, 0.412, 0.7481], ["O", 0.8459, 0.1823, 0.9588], ["O", 0.3614, 0.0374, 0.8563], ["O", 0.4717, 0.4921, 0.6535], ["O", 0.3234, 0.3305, 0.9124], ["O", 0.0355, 0.5432, 0.6577], ["O", 0.4803, 0.5054, 0.8623]]}, "structure_after_r2scan": {"lattice_angstrom": [[9.567, 5.524, 0.0], [-9.567, 5.524, 0.0], [0.0, 0.0, 45.352]], "sites_fractional": [["Ga", 0.0028, 0.5041, 0.619], ["Ga", 0.1705, 0.8346, 0.6178], ["Ga", 0.0081, 0.002, 0.6226], ["Ga", 0.1661, 0.3393, 0.6214], ["Ga", 0.334, 0.667, 0.6153], ["Ga", 0.3385, 0.1716, 0.6194], ["Ga", 0.4971, 0.4992, 0.6137], ["Ga", 0.6654, 0.8302, 0.6179], ["Ga", 0.4993, 0.9984, 0.6169], ["Ga", 0.6661, 0.3318, 0.6164], ["Ga", 0.8303, 0.6658, 0.6196], ["Ga", 0.8327, 0.1674, 0.6213], ["N", 0.1681, 0.6692, 0.6032], ["N", 0.3354, 0.0041, 0.6039], ["N", 0.1693, 0.1725, 0.6067], ["N", 0.3289, 0.4981, 0.603], ["N", 0.5021, 0.8332, 0.6029], ["N", 0.5004, 0.3335, 0.6029], ["N", 0.6675, 0.6669, 0.6031], ["N", 0.8377, 0.0006, 0.6077], ["N", 0.6685, 0.1646, 0.6043], ["N", 0.8345, 0.5017, 0.6053], ["N", 0.9995, 0.8325, 0.6061], ["N", 0.9974, 0.333, 0.6058], ["Ga", 0.1664, 0.6672, 0.5608], ["Ga", 0.3337, 0.0009, 0.5613], ["Ga", 0.167, 0.168, 0.5628], ["Ga", 0.3313, 0.4988, 0.5606], ["Ga", 0.5006, 0.8334, 0.5606], ["Ga", 0.4994, 0.3322, 0.5605], ["Ga", 0.6677, 0.6674, 0.5607], ["Ga", 0.8349, 0.0008, 0.5629], ["Ga", 0.6675, 0.166, 0.5614], ["Ga", 0.8341, 0.501, 0.5618], ["Ga", 0.9997, 0.8336, 0.5624], ["Ga", 0.9997, 0.3331, 0.5624], ["N", 0.0, 0.5, 0.5473], ["N", 0.1667, 0.8333, 0.5473], ["N", 0.0, 0.0, 0.5473], ["N", 0.1667, 0.3333, 0.5473], ["N", 0.3333, 0.6667, 0.5473], ["N", 0.3333, 0.1667, 0.5473], ["N", 0.5, 0.5, 0.5473], ["N", 0.6667, 0.8333, 0.5473], ["N", 0.5, 0.0, 0.5473], ["N", 0.6667, 0.3333, 0.5473], ["N", 0.8333, 0.6667, 0.5473], ["N", 0.8333, 0.1667, 0.5473], ["Ga", 0.0, 0.5, 0.5041], ["Ga", 0.1667, 0.8333, 0.5041], ["Ga", 0.0, 0.0, 0.5041], ["Ga", 0.1667, 0.3333, 0.5041], ["Ga", 0.3333, 0.6667, 0.5041], ["Ga", 0.3333, 0.1667, 0.5041], ["Ga", 0.5, 0.5, 0.5041], ["Ga", 0.6667, 0.8333, 0.5041], ["Ga", 0.5, 0.0, 0.5041], ["Ga", 0.6667, 0.3333, 0.5041], ["Ga", 0.8333, 0.6667, 0.5041], ["Ga", 0.8333, 0.1667, 0.5041], ["N", 0.1667, 0.6667, 0.49], ["N", 0.3333, 1.0, 0.49], ["N", 0.1667, 0.1667, 0.49], ["N", 0.3333, 0.5, 0.49], ["N", 0.5, 0.8333, 0.49], ["N", 0.5, 0.3333, 0.49], ["N", 0.6667, 0.6667, 0.49], ["N", 0.8333, 1.0, 0.49], ["N", 0.6667, 0.1667, 0.49], ["N", 0.8333, 0.5, 0.49], ["N", 0.0, 0.8333, 0.49], ["N", 1.0, 0.3333, 0.49], ["Ga", 0.1667, 0.6667, 0.4469], ["Ga", 0.3333, 1.0, 0.4469], ["Ga", 0.1667, 0.1667, 0.4469], ["Ga", 0.3333, 0.5, 0.4469], ["Ga", 0.5, 0.8333, 0.4469], ["Ga", 0.5, 0.3333, 0.4469], ["Ga", 0.6667, 0.6667, 0.4469], ["Ga", 0.8333, 1.0, 0.4469], ["Ga", 0.6667, 0.1667, 0.4469], ["Ga", 0.8333, 0.5, 0.4469], ["Ga", 0.0, 0.8333, 0.4469], ["Ga", 1.0, 0.3333, 0.4469], ["N", 0.0, 0.5, 0.4328], ["N", 0.1667, 0.8333, 0.4328], ["N", 0.0, 0.0, 0.4328], ["N", 0.1667, 0.3333, 0.4328], ["N", 0.3333, 0.6667, 0.4328], ["N", 0.3333, 0.1667, 0.4328], ["N", 0.5, 0.5, 0.4328], ["N", 0.6667, 0.8333, 0.4328], ["N", 0.5, 0.0, 0.4328], ["N", 0.6667, 0.3333, 0.4328], ["N", 0.8333, 0.6667, 0.4328], ["N", 0.8333, 0.1667, 0.4328], ["Ga", 0.0, 0.5, 0.3896], ["Ga", 0.1667, 0.8333, 0.3896], ["Ga", 0.0, 0.0, 0.3896], ["Ga", 0.1667, 0.3333, 0.3896], ["Ga", 0.3333, 0.6667, 0.3896], ["Ga", 0.3333, 0.1667, 0.3896], ["Ga", 0.5, 0.5, 0.3896], ["Ga", 0.6667, 0.8333, 0.3896], ["Ga", 0.5, 0.0, 0.3896], ["Ga", 0.6667, 0.3333, 0.3896], ["Ga", 0.8333, 0.6667, 0.3896], ["Ga", 0.8333, 0.1667, 0.3896], ["N", 0.1667, 0.6667, 0.3755], ["N", 0.3333, 1.0, 0.3755], ["N", 0.1667, 0.1667, 0.3755], ["N", 0.3333, 0.5, 0.3755], ["N", 0.5, 0.8333, 0.3755], ["N", 0.5, 0.3333, 0.3755], ["N", 0.6667, 0.6667, 0.3755], ["N", 0.8333, 1.0, 0.3755], ["N", 0.6667, 0.1667, 0.3755], ["N", 0.8333, 0.5, 0.3755], ["N", 0.0, 0.8333, 0.3755], ["N", 1.0, 0.3333, 0.3755], ["H", 0.3333, 1.0, 0.353], ["H", 0.1667, 0.1667, 0.353], ["H", 0.3333, 0.5, 0.353], ["H", 0.5, 0.8333, 0.353], ["H", 0.6667, 0.6667, 0.353], ["H", 0.6667, 0.1667, 0.353], ["H", 0.8333, 0.5, 0.353], ["H", 0.0, 0.8333, 0.353], ["H", 1.0, 0.3333, 0.353], ["Ga", 0.9971, 0.4973, 0.999], ["Ga", 0.1696, 0.8376, 0.9971], ["Ga", 0.0034, 0.0025, 0.9995], ["Ga", 0.1647, 0.3339, 0.0014], ["Ga", 0.3318, 0.6646, 0.0012], ["Ga", 0.332, 0.1692, 0.0001], ["Ga", 0.4953, 0.4939, 0.0044], ["Ga", 0.6656, 0.8296, 0.9996], ["Ga", 0.4996, 0.9981, 0.9999], ["Ga", 0.6642, 0.3331, 0.9999], ["Ga", 0.8353, 0.666, 0.0009], ["Ga", 0.8351, 0.1675, 0.9989], ["N", 0.1651, 0.6684, 0.0124], ["N", 0.3345, 0.0027, 0.0134], ["N", 0.1663, 0.1674, 0.0148], ["N", 0.3297, 0.4987, 0.016], ["N", 0.5011, 0.8325, 0.0141], ["N", 0.4983, 0.3296, 0.0158], ["N", 0.6654, 0.6645, 0.0146], ["N", 0.8324, 0.9975, 0.0126], ["N", 0.6667, 0.166, 0.0129], ["N", 0.8315, 0.497, 0.0142], ["N", 0.0051, 0.8372, 0.0138], ["N", 0.9983, 0.3327, 0.0149], ["Ga", 0.1658, 0.6672, 0.0563], ["Ga", 0.3331, 0.0002, 0.0566], ["Ga", 0.1667, 0.1667, 0.0574], ["Ga", 0.332, 0.4996, 0.0582], ["Ga", 0.5005, 0.8334, 0.0571], ["Ga", 0.4997, 0.3319, 0.0581], ["Ga", 0.6673, 0.6671, 0.0575], ["Ga", 0.8335, 0.9999, 0.0565], ["Ga", 0.6669, 0.1667, 0.0565], ["Ga", 0.8331, 0.4993, 0.057], ["Ga", 0.0018, 0.8346, 0.0567], ["Ga", 0.9996, 0.3334, 0.0572], ["N", 0.0, 0.5, 0.0714], ["N", 0.1667, 0.8333, 0.0714], ["N", 0.0, 0.0, 0.0714], ["N", 0.1667, 0.3333, 0.0714], ["N", 0.3333, 0.6667, 0.0714], ["N", 0.3333, 0.1667, 0.0714], ["N", 0.5, 0.5, 0.0714], ["N", 0.6667, 0.8333, 0.0714], ["N", 0.5, 0.0, 0.0714], ["N", 0.6667, 0.3333, 0.0714], ["N", 0.8333, 0.6667, 0.0714], ["N", 0.8333, 0.1667, 0.0714], ["Ga", 0.0, 0.5, 0.1145], ["Ga", 0.1667, 0.8333, 0.1145], ["Ga", 0.0, 0.0, 0.1145], ["Ga", 0.1667, 0.3333, 0.1145], ["Ga", 0.3333, 0.6667, 0.1145], ["Ga", 0.3333, 0.1667, 0.1145], ["Ga", 0.5, 0.5, 0.1145], ["Ga", 0.6667, 0.8333, 0.1145], ["Ga", 0.5, 0.0, 0.1145], ["Ga", 0.6667, 0.3333, 0.1145], ["Ga", 0.8333, 0.6667, 0.1145], ["Ga", 0.8333, 0.1667, 0.1145], ["N", 0.1667, 0.6667, 0.1287], ["N", 0.3333, 1.0, 0.1287], ["N", 0.1667, 0.1667, 0.1287], ["N", 0.3333, 0.5, 0.1287], ["N", 0.5, 0.8333, 0.1287], ["N", 0.5, 0.3333, 0.1287], ["N", 0.6667, 0.6667, 0.1287], ["N", 0.8333, 1.0, 0.1287], ["N", 0.6667, 0.1667, 0.1287], ["N", 0.8333, 0.5, 0.1287], ["N", 0.0, 0.8333, 0.1287], ["N", 1.0, 0.3333, 0.1287], ["Ga", 0.1667, 0.6667, 0.1718], ["Ga", 0.3333, 1.0, 0.1718], ["Ga", 0.1667, 0.1667, 0.1718], ["Ga", 0.3333, 0.5, 0.1718], ["Ga", 0.5, 0.8333, 0.1718], ["Ga", 0.5, 0.3333, 0.1718], ["Ga", 0.6667, 0.6667, 0.1718], ["Ga", 0.8333, 1.0, 0.1718], ["Ga", 0.6667, 0.1667, 0.1718], ["Ga", 0.8333, 0.5, 0.1718], ["Ga", 0.0, 0.8333, 0.1718], ["Ga", 1.0, 0.3333, 0.1718], ["N", 0.0, 0.5, 0.1859], ["N", 0.1667, 0.8333, 0.1859], ["N", 0.0, 0.0, 0.1859], ["N", 0.1667, 0.3333, 0.1859], ["N", 0.3333, 0.6667, 0.1859], ["N", 0.3333, 0.1667, 0.1859], ["N", 0.5, 0.5, 0.1859], ["N", 0.6667, 0.8333, 0.1859], ["N", 0.5, 0.0, 0.1859], ["N", 0.6667, 0.3333, 0.1859], ["N", 0.8333, 0.6667, 0.1859], ["N", 0.8333, 0.1667, 0.1859], ["Ga", 0.0, 0.5, 0.2291], ["Ga", 0.1667, 0.8333, 0.2291], ["Ga", 0.0, 0.0, 0.2291], ["Ga", 0.1667, 0.3333, 0.2291], ["Ga", 0.3333, 0.6667, 0.2291], ["Ga", 0.3333, 0.1667, 0.2291], ["Ga", 0.5, 0.5, 0.2291], ["Ga", 0.6667, 0.8333, 0.2291], ["Ga", 0.5, 0.0, 0.2291], ["Ga", 0.6667, 0.3333, 0.2291], ["Ga", 0.8333, 0.6667, 0.2291], ["Ga", 0.8333, 0.1667, 0.2291], ["N", 0.1667, 0.6667, 0.2432], ["N", 0.3333, 1.0, 0.2432], ["N", 0.1667, 0.1667, 0.2432], ["N", 0.3333, 0.5, 0.2432], ["N", 0.5, 0.8333, 0.2432], ["N", 0.5, 0.3333, 0.2432], ["N", 0.6667, 0.6667, 0.2432], ["N", 0.8333, 1.0, 0.2432], ["N", 0.6667, 0.1667, 0.2432], ["N", 0.8333, 0.5, 0.2432], ["N", 0.0, 0.8333, 0.2432], ["N", 1.0, 0.3333, 0.2432], ["H", 0.3333, 1.0, 0.2657], ["H", 0.1667, 0.1667, 0.2657], ["H", 0.3333, 0.5, 0.2657], ["H", 0.5, 0.8333, 0.2657], ["H", 0.6667, 0.6667, 0.2657], ["H", 0.6667, 0.1667, 0.2657], ["H", 0.8333, 0.5, 0.2657], ["H", 0.0, 0.8333, 0.2657], ["H", 1.0, 0.3333, 0.2657], ["O", 0.3553, 0.6495, 0.9613], ["O", 0.4966, 0.9628, 0.6566], ["O", 0.0852, 0.5087, 0.9035], ["O", 0.8838, 0.6265, 0.8958], ["O", 0.2045, 0.8711, 0.9565], ["O", 0.5999, 0.3625, 0.8943], ["O", 0.0288, 0.0264, 0.9583], ["Ta", 0.4081, 0.6266, 0.7408], ["La", 0.5376, 0.5148, 0.8093], ["O", 0.5418, 0.685, 0.7066], ["Ta", 0.1659, 0.9666, 0.8664], ["O", 0.4902, 0.8095, 0.7584], ["Ta", 0.2402, 0.6337, 0.8126], ["O", 0.4901, 0.9204, 0.9007], ["O", 0.7466, 0.5931, 0.8423], ["O", 0.7259, 0.0612, 0.8219], ["O", 0.2219, 0.9689, 0.7879], ["O", 0.2571, 0.4748, 0.7178], ["O", 0.3772, 0.0893, 0.7088], ["O", 0.6598, 0.2231, 0.709], ["O", 0.9746, 0.9652, 0.8492], ["Ta", 0.4915, 0.8233, 0.6803], ["O", 0.8727, 0.0346, 0.7141], ["Ta", 0.9267, 0.0809, 0.7541], ["O", 0.1468, 0.3191, 0.961], ["O", 0.7586, 0.0162, 0.8776], ["O", 0.1316, 0.8818, 0.7157], ["O", 0.6539, 0.7693, 0.7984], ["Ta", 0.1963, 0.9862, 0.6822], ["O", 0.1301, 0.0381, 0.902], ["Ta", 0.5931, 0.8896, 0.7971], ["O", 0.2394, 0.5824, 0.7668], ["O", 0.0445, 0.4978, 0.7153], ["O", 0.0577, 0.007, 0.6619], ["O", 0.1631, 0.3823, 0.6612], ["O", 0.4175, 0.2769, 0.7988], ["O", 0.4821, 0.9716, 0.9596], ["Ta", 0.4957, 0.6348, 0.9422], ["O", 0.8571, 0.6832, 0.9621], ["Ta", 0.6174, 0.5994, 0.6798], ["Ta", 0.1604, 0.1906, 0.9347], ["O", 0.7827, 0.6539, 0.6597], ["O", 0.5452, 0.8125, 0.8442], ["O", 0.4301, 0.1252, 0.9181], ["O", 0.4602, 0.4678, 0.9641], ["O", 0.9831, 0.4694, 0.9594], ["O", 0.7394, 0.0246, 0.7684], ["O", 0.2068, 0.0895, 0.8309], ["O", 0.8787, 0.2476, 0.7358], ["O", 0.6379, 0.3101, 0.6557], ["O", 0.3305, 0.7365, 0.7073], ["Ta", 0.4012, 0.1173, 0.8133], ["O", 0.2045, 0.6342, 0.8539], ["O", 0.6064, 0.9638, 0.708], ["O", 0.9824, 0.3871, 0.7835], ["Ta", 0.8932, 0.0819, 0.8432], ["O", 0.4924, 0.0678, 0.7817], ["La", 0.6166, 0.1649, 0.8783], ["Ta", 0.7744, 0.1337, 0.702], ["O", 0.7715, 0.4782, 0.7927], ["O", 0.1009, 0.2512, 0.7518], ["O", 0.0538, 0.2461, 0.9102], ["O", 0.6189, 0.3298, 0.9604], ["O", 0.8232, 0.1686, 0.6626], ["O", 0.9207, 0.7789, 0.802], ["O", 0.0075, 0.9691, 0.7599], ["Ta", 0.5292, 0.2554, 0.6891], ["O", 0.6261, 0.7883, 0.6581], ["O", 0.4435, 0.6592, 0.9035], ["O", 0.0636, 0.7871, 0.8499], ["O", 0.3227, 0.1984, 0.9593], ["O", 0.0156, 0.2596, 0.8512], ["Ta", 0.906, 0.6079, 0.8174], ["O", 0.3858, 0.8125, 0.8062], ["O", 0.8099, 0.2911, 0.9074], ["O", 0.1907, 0.8264, 0.8978], ["La", 0.7367, 0.2498, 0.7857], ["O", 0.3568, 0.1698, 0.6604], ["Ta", 0.5912, 0.8352, 0.8822], ["O", 0.0829, 0.6509, 0.8002], ["Ta", 0.3577, 0.9397, 0.9294], ["O", 0.963, 0.0841, 0.8016], ["O", 0.6032, 0.5449, 0.923], ["La", 0.9077, 0.8178, 0.9272], ["O", 0.7108, 0.7531, 0.8893], ["Ta", 0.9509, 0.3261, 0.9327], ["Ta", 0.6646, 0.5542, 0.8805], ["O", 0.5886, 0.2177, 0.8297], ["O", 0.3042, 0.5075, 0.8208], ["Ta", 0.1738, 0.5334, 0.6823], ["O", 0.933, 0.5104, 0.8496], ["O", 0.3365, 0.6657, 0.6562], ["O", 0.4793, 0.538, 0.7608], ["O", 0.6512, 0.7923, 0.9576], ["La", 0.314, 0.9059, 0.7469], ["Ta", 0.0521, 0.9656, 0.8015], ["Ta", 0.4974, 0.3362, 0.9334], ["O", 0.2024, 0.8569, 0.6578], ["La", 0.2402, 0.4418, 0.8735], ["O", 0.5767, 0.4368, 0.7032], ["Ta", 0.0508, 0.6313, 0.8814], ["Ta", 0.0776, 0.4114, 0.7485], ["O", 0.8481, 0.1769, 0.9588], ["O", 0.3584, 0.0309, 0.856], ["O", 0.4807, 0.4941, 0.6542], ["O", 0.328, 0.3271, 0.9126], ["O", 0.0404, 0.5409, 0.6582], ["O", 0.4938, 0.5005, 0.8625]]}, "definitions": "The barrier for holes is the channel's valence edge less the insulator's, and that for electrons is the insulator's conduction edge less the channel's. By our own rule, the glass's valence edge passes over one filled level for every 20 anions, which in oxides usually puts it 0.2 to 0.7 eV under the highest, and with nitrogen can put it further. Its conduction edge passes over up to as many empty levels that are spread over fewer than ten atoms.", "run_times": ["r²SCAN and HSE06 on the channel's crystal (4 atoms): 11 s on 16 vCPUs (Intel Xeon).", "melt, quench and vibrations of the glass with PET-MAD, 6 runs (99 atoms): 1,501 to 2,446 s each on 4 vCPUs (AMD EPYC).", "r²SCAN relaxation of the glass in the DFT code, 6 runs (99 atoms): 170 to 598 s each on 16 vCPUs (AMD EPYC, Intel Xeon).", "levels of the glass in the DFT code, once with HSE06 and twice with dielectric-dependent PBE0, 6 runs (99 atoms): 294 to 474 s each on 16 vCPUs (AMD EPYC, Intel Xeon).", "melt and quench of the insulator on the channel with PET-MAD, 10 runs (276 atoms): 881 to 4,053 s each on 16 vCPUs (AMD EPYC, Intel Xeon).", "r²SCAN relaxation of the stack in the DFT code, 10 runs (366 atoms): 393 to 1,112 s each on 16 vCPUs (AMD EPYC, Intel Xeon)."]}